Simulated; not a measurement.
{"formula": "BaAl4Te7", "space_group": "Pmn2_1", "property": "band gap", "method": {"name": "HSE06, without phonons or spin–orbit coupling, but for the values that name the coupling", "program": "dft", "known_error": "In our tests on 150 semiconductors to which it gave 1 to 4 eV, HSE06 missed the measured gap by 0.3 eV on average, and was up to about 1 eV too narrow in ionic ones."}, "notes": ["HSE06's band edges were sought on its k-mesh, at points where the ground state's bands lie at or near their edges, and where its own levels pointed to a narrower gap. So a place that symmetry doesn't fix is usually taken from those bands, and is only rough.", "The change that spin–orbit coupling makes to the gap is from HSE06 made self-consistent with it.", "HSE06's band edges weren't searched for again with the coupling, so its gap with that may really be narrower.", "In our tests on 16 gaps under 4 eV, HSE06 with the coupling was 0.2 eV narrower than measured on average, and it can be 1 eV narrower in an ionic crystal.", "Coordinates of k are in the reciprocal axes of the conventional cell."], "caution": "The crystal's structure or ground state is in some doubt; see the notes after the results.", "structure": {"cell": {"a": 16.753, "b": 7.065, "c": 6.76}, "sites": [["Ba", "2a", 0, 0.1359, 0], ["Al", "4b", 0.121, 0.6649, 0.329], ["Al", "4b", 0.2488, 0.1792, 0.3446], ["Te", "2a", 0, 0.8594, 0.4619], ["Te", "4b", 0.1124, 0.3164, 0.4495], ["Te", "4b", 0.1131, 0.6888, 0.9452], ["Te", "4b", 0.2417, 0.1822, 0.9497]], "relaxed_in": "r²SCAN+rVV10", "starting_structure": "a calculated one from the Alexandria database"}, "values": {"band_gap_eV": 2.2, "gap_type": "indirect, but nearly direct", "valence_top_at": "near k = (0.33, 0, 0)", "conduction_bottom_at": "Γ", "least_direct_gap_eV": 2.21, "least_direct_gap_at": "Γ", "band_gap_with_spin_orbit_eV": 2.01, "gap_type_with_spin_orbit": "direct, or nearly so", "least_direct_gap_with_spin_orbit_eV": 2.01}, "ground_state": {"method": "r²SCAN+rVV10", "program": "dft", "energy_above_hull_meV_per_atom": 33, "band_gap_eV": 1.84, "band_gap_with_spin_orbit_eV": 1.68, "magnetic_order": "none"}, "notes_on_the_results": {"notes": ["At their nearest, the two edges' k-points lie 0.13 Å⁻¹ apart.", "The remaining notes are on the crystal's structure and ground state.", "The ground state's band edges weren't searched for again with spin–orbit coupling, so its gap with that may be too wide."]}, "run_times": {"this_property": ["HSE06 single point with band energies, 2 runs (24 atoms): 31 s (9 k-points, bands at 1 k-point) and 80 s (12 k-points, bands at 8 k-points) on 32 vCPUs (Intel Xeon).", "HSE06+SOC single point with band energies (24 atoms, 9 k-points, bands at 1 k-point): 3.4 min on 32 vCPUs (Intel Xeon).", "Together these used 2.8 vCPU-hours."]}}